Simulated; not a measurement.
{"formula": "La6MgAl5", "space_group": "Cmmm", "property": "relaxed structure and formation energy", "method": {"name": "r²SCAN", "program": "dft", "known_error": "On alloys and other crystals with few anions or none in our tests, it missed measured formation enthalpies by 0.05 eV per atom and volumes by 1.5% on average. Its competing phases and elements may have used any of our builds. Put on one zero, their energies agreed within 0.13 meV per atom in nine of ten, but about one magnetic run in fifty ended in another state."}, "notes": ["A learned potential took the relaxation's first steps, and DFT finished it. No distortion of lower symmetry was looked for, except any that an order of spins or orbitals brings, so the crystal may be unstable against one.", "The hull is built from a list of measured and predicted phases of these elements, in the same method. Most of those were relaxed by a learned potential and then loosely by DFT, which in a few left the potential's cell as it was.", "The states at the Fermi level are averaged over about 0.1 eV.", "A label such as La1 counts that element's sites, in the structure's order.", "The formation energy is relative to double hcp La, hcp Mg and fcc Al.", "Our list of phases has no other structure of this formula, so none was compared."], "values": {"formation_energy_eV_per_atom": -0.345, "energy_above_hull_meV_per_atom": 65, "cohesive_energy_eV_per_atom": 3.95, "band_gap_eV": 0.0, "states_at_fermi_level_per_eV_per_atom": 0.53, "unenhanced_sommerfeld_coefficient_mJ_per_K2_per_mol_of_atoms": 1.25, "density_g_per_cm3": 4.86, "volume_Å3_per_atom": 28.29, "magnetic_order": "none", "dimensions_of_bonding": 3, "is_polar": false, "nearest_neighbours_Å": {"La–Al": 3.26, "La–Mg": 3.36}, "neighbours": {"La1": "6 Al (2 at 3.26, 2 at 3.28 and 2 at 3.29 Å), 2 Mg at 3.36 Å and 6 La (1 at 3.71, 4 at 3.89 and 1 at 3.95 Å)", "La2": "7 Al at 3.28 to 3.38 Å, 1 Mg at 3.38 Å and 6 La at 3.75 to 3.89 Å", "Mg": "8 La (4 at 3.36 and 4 at 3.38 Å)", "Al1": "8 La (4 at 3.29 and 4 at 3.37 Å)", "Al2": "8 La (2 at 3.26, 4 at 3.33 and 2 at 3.38 Å)", "Al3": "8 La (4 at 3.28 and 4 at 3.32 Å) [cube]"}, "shortest_distances_of_other_pairs_Å": {"Mg–Al": 3.76, "Al–Al": 3.83}, "lowest_mixture_of_other_formulas": [{"formula": "LaAl", "space_group": "Cmcm", "share_of_atoms": 0.792, "formation_energy_eV_per_atom": -0.466, "structure_is_from": "the Materials Project"}, {"formula": "LaMg2", "space_group": "Fd-3m", "share_of_atoms": 0.125, "formation_energy_eV_per_atom": -0.15, "structure_is_from": "the Materials Project"}, {"formula": "La3Al", "space_group": "P6_3/mmc", "share_of_atoms": 0.083, "formation_energy_eV_per_atom": -0.259, "structure_is_from": "the Materials Project"}], "energy_above_that_mixture_meV_per_atom": 65}, "structure": {"cell": {"a": 5.432, "b": 16.327, "c": 7.655}, "sites": [["La", "4k", 0, 0, 0.2579], ["La", "8n", 0, 0.3294, 0.2511], ["Mg", "2b", 0.5, 0, 0], ["Al", "2c", 0.5, 0, 0.5], ["Al", "4i", 0, 0.159, 0], ["Al", "4j", 0, 0.1655, 0.5]], "relaxed_in": "r²SCAN", "before_relaxation": {"source": "a calculated one from the Alexandria database", "space_group": "Cmmm", "cell": {"a": 5.408, "b": 16.243, "c": 7.656}, "sites": [["La", "4k", 0, 0, 0.2573], ["La", "8n", 0, 0.3298, 0.2515], ["Mg", "2b", 0.5, 0, 0], ["Al", "2c", 0.5, 0, 0.5], ["Al", "4i", 0, 0.16, 0], ["Al", "4j", 0, 0.1656, 0.5]]}}, "notes_on_the_results": {"notes": ["No lower state came from starting with parallel spins."]}, "run_times": {"relaxation_and_ground_state": ["The learned potential PET-MAD, first guess at the structure, which DFT may not use (12 atoms): 14 s on 4 vCPUs (AMD EPYC).", "r²SCAN single point, 2 runs (12 atoms): 12 s (120 k-points, light settings) and 19 s (24 k-points, spin-polarised) on 4 vCPUs (AMD EPYC).", "r²SCAN single point, 3 runs (12 atoms): from 9 s (270 k-points) to 10 s (120 k-points, spin-polarised, light settings) on 16 vCPUs (AMD EPYC), summing to 28 s.", "r²SCAN relaxation (12 atoms, 144 k-points, 6 steps): 17 s on 16 vCPUs (AMD EPYC).", "r²SCAN single point with band energies (12 atoms, 144 k-points, bands at 116 k-points): 20 s on 16 vCPUs (AMD EPYC).", "Together these used 20 vCPU-minutes."]}}